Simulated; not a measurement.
{"formula": "Zr2N2Se", "space_group": "P6_3/mmc", "property": "point defect", "of": {"defect": "Dy on Zr's site"}, "method": {"name": "HSE06 supercell at one k-point, with the atoms held where r²SCAN left them after a search in PBEsol, and corrected for its size, with the 4f electrons of Dy held in the core, as many as Dy³⁺ has", "program": "VASP 6.6.1, with our DFT code for the band gap and the permittivities, and pydefect 0.10.1 for the correction", "known_error": "This sort of defect wasn't checked systematically, but donors' levels deeper than 0.1 eV were 0.3 eV from measured ones on average, and anion vacancies' 0.5 eV; any level at which the 4f shell of Dy gains or loses an electron is missing, and so is any charge that needs one."}, "notes": ["Charges from +1 to −1 were calculated, in a supercell of 70 atoms whose images lie 9.7 Å apart. There, at one mean-value k-point, away from Γ, VASP relaxed nine defect structures with PBEsol, and then, with r²SCAN, the best at each charge that the defect held. A relaxation stops, often at its first step in the second functional, once it is predicted to gain under 4 meV more in the first or 8 meV in the second, and that gain is counted. One that runs out of steps may have up to 50 meV left. The size correction (after Kumagai and Oba) uses a static permittivity of 21 to 28 by axis.", "The 4f electrons of Dy are held in the core, so any band edge, level or trapping that they would bring is left out.", "Only the nearest neighbours are listed, so longer bonds may be left out.", "A shallow level's depth isn't the hybrid's own, since the model takes its mass and permittivity from the study in r²SCAN."], "caution": "Some of these results are doubtful; see the notes after them.", "structure": {"cell": {"a": 3.653, "c": 13.259}, "sites": [["Zr", "4f", "1/3", "2/3", 0.0982], ["N", "4f", "1/3", "2/3", 0.5658], ["Se", "2b", 0, 0, 0.25]], "relaxed_in": "r²SCAN", "starting_structure": "a calculated one from the Materials Project"}, "values": {"host_band_gap_eV": 1.16, "stable_charges": [0, -1], "transition_levels": [{"charges": "0/-1", "above_valence_band_eV": 0.01, "below_conduction_band_eV": 1.14, "kind": "shallow acceptor"}]}, "ground_state": {"method": "r²SCAN", "program": "our DFT code", "energy_above_hull_meV_per_atom": 0, "magnetic_order": "none"}, "notes_on_the_results": {"notes": ["VASP then ran HSE06 on two of the defect's structures and on the perfect cell, with the atoms held. Those are the states that were stable in r²SCAN or might become so, and the hybrid hasn't tested any other charge. The valence-band top is the perfect cell's highest level, moved by r²SCAN's step from its k-point to the true top, and the gap of 1.2 eV is HSE06's by our DFT code.", "As the Fermi level rises through the gap, the defect's charge goes from 0 to −1. (0/−1) is shallow: no deeper state of its hole was found, and a hydrogen-like model with a calculated band mass of 0.47 free-electron masses binds it by roughly 0.012 eV. No positive state was found to be stable in the gap.", "Counting from the valence-band top, the study from r²SCAN's energies, in the same gap, has (0/−1) shallow, about 0.012 eV from the valence-band top by a hydrogen-like model.", "At a charge of −1, it has 4 N at 2.29 to 2.33 Å and 3 Se at 2.90 Å, where Zr had 4 N at 2.16 Å and 3 Se at 2.92 Å.", "In HSE06 some of the charge is in a band at a charge of 0, so that state is left out.", "These further numbers aren't settled. A state at a charge of 0 isn't counted, since some of the charge is in a band. If it is counted, then by HSE06's own states, at 0 and −1, (0/−1) lies 0.15 eV inside the valence band. The energy of so spread a hole depends on the cell. At its one k-point, the perfect crystal's highest filled level lies 0.36 eV below the valence-band top, and the hole gains up to 0.12 eV by exchange with itself.", "The remaining notes are on the crystal's structure and ground state.", "Learned potentials relaxed some other structures of this formula and put them higher, and DFT didn't calculate them, so one may still be lower.", "At its size, the gap in r²SCAN is typically 20 to 40% too narrow, by our tests, and can be under half the real one."]}, "run_times": {"this_property": ["Our DFT code, r²SCAN single point (10 atoms, 98 k-points): 6 s on 4 vCPUs (Intel Xeon Platinum 8488C).", "Our DFT code, HSE06 single point with band energies (10 atoms, 128 k-points, bands at 1 k-point): 42 s on 16 vCPUs (Intel Xeon).", "Our DFT code, r²SCAN single point with band energies (10 atoms, 192 k-points, bands at 4 k-points): 6 s on 4 vCPUs (Intel Xeon).", "Our DFT code, r²SCAN DFPT Γ-point phonons, permittivity and Born charges with their ground state (10 atoms, 128 k-points, further k-points of its own for the field's response): 19 s on 16 vCPUs (AMD EPYC).", "pydefect, finite-size charge corrections, 10 runs: 2 to 3 s each on 4 vCPUs (AMD EPYC), summing to 27 s.", "Its runs, timed or not, include those on the perfect crystal, and the semilocal search for the defect's structures."]}}